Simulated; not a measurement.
{"material": "amorphous In₇₇Si₁₇Ge₆ oxide", "nominal_atomic_percent": {"Ge": 2.29, "In": 29.45, "O": 61.76, "Si": 6.5}, "how_its_cells_were_made": "The learned potential PET-MAD-S 1.6 cooled 6 melts of about 102 atoms (starting temperature 3100 to 3600 K) at 68 to 210 K/ps, with its pressure corrected to DFT's, to 45% of their starting temperature, and then to 300 K in a few ps. VASP, in r²SCAN+rVV10 without spin, then relaxed each glass's atoms and volume at 0 K. Springs kept the hot anions from pairing. So fast a quench leaves more disorder than a real glass has, and the composition may really crystallise or unmix.", "cell": "Number 4 of 6. One cell's values scatter about the glass's.", "atoms_in_the_cell": {"Ge": 2, "In": 30, "O": 63, "Si": 7}, "structure": {"method": "A learned potential's quench, last relaxed in r²SCAN+rVV10 by our DFT code.", "cubic_cell_side_angstrom": 10.973, "positions_angstrom": {"Ge": [[9.18, 10.36, 5.83], [6.98, 8.13, 6.76]], "In": [[1.64, 7.11, 6.75], [9.39, 10.67, 2.78], [6.97, 3.17, 6.9], [1.73, 0.21, 0.3], [8.46, 5.84, 2.6], [9.59, 1.18, 8.94], [6.55, 8.63, 3.36], [10.59, 5.78, 9.31], [4.82, 5.36, 8.04], [1.27, 4.93, 4.19], [3.23, 6.88, 10.37], [4.95, 5.75, 4.54], [2.14, 2.82, 9.45], [4.99, 9.33, 0.32], [7.41, 6.65, 9.36], [4.98, 2.84, 10.62], [8.39, 5.74, 6.09], [5.57, 5.92, 1.16], [9.61, 2.33, 4.92], [1.35, 0.55, 7.23], [10.92, 9.23, 8.76], [6.28, 0.2, 5.68], [6.93, 2.94, 2.91], [3.82, 8.84, 7.84], [3.89, 2.62, 5.22], [1.5, 0.45, 3.82], [3.18, 3.46, 2.01], [10.68, 8.21, 1.03], [10.15, 2.67, 1.72], [4.68, 0.54, 2.58]], "O": [[7.56, 9.77, 6.73], [10.39, 6.24, 1.67], [5.42, 1.05, 9.59], [3.09, 1.2, 8.31], [6.19, 4.98, 3.04], [10.54, 8.71, 3.08], [3.34, 4.33, 4.03], [5.61, 7.67, 7.68], [7.18, 7.24, 1.88], [4.01, 4.65, 0.58], [0.36, 3.93, 0.51], [6.86, 8.79, 10.27], [4.51, 7.56, 3.65], [0.01, 3.35, 3.68], [4.96, 4.39, 6.1], [2.71, 2.16, 0.31], [8.9, 9.54, 1.11], [6.96, 5.1, 7.69], [6.83, 7.22, 5.2], [2.5, 9.59, 3.89], [6.1, 10.1, 1.95], [5.05, 9.81, 4.59], [1.15, 6.36, 10.8], [0.88, 7.0, 4.76], [1.82, 5.29, 2.22], [10.04, 8.74, 5.7], [4.0, 3.67, 8.92], [5.53, 6.17, 9.97], [10.23, 10.79, 7.33], [9.19, 2.33, 10.77], [1.72, 9.45, 7.53], [8.67, 1.65, 3.0], [10.93, 2.51, 6.7], [4.24, 7.49, 1.07], [8.2, 2.71, 8.57], [9.37, 6.56, 4.34], [3.09, 6.58, 8.26], [8.24, 1.08, 6.03], [3.47, 10.56, 1.18], [2.33, 1.28, 5.61], [9.25, 7.75, 10.29], [6.8, 3.76, 10.69], [8.5, 3.98, 1.95], [0.7, 1.08, 9.35], [3.57, 8.93, 9.83], [0.18, 7.3, 8.15], [8.04, 9.97, 4.25], [9.08, 10.23, 9.55], [9.99, 4.99, 7.14], [1.5, 4.78, 6.26], [3.4, 7.99, 5.89], [10.46, 0.28, 4.67], [3.03, 1.74, 3.2], [8.02, 3.81, 5.18], [0.3, 0.68, 1.96], [4.92, 10.52, 7.36], [5.36, 1.89, 6.96], [5.29, 2.38, 1.7], [8.83, 5.02, 9.96], [0.77, 4.11, 8.67], [5.67, 1.69, 4.28], [8.34, 7.34, 7.57], [0.75, 9.4, 10.73]], "Si": [[0.31, 4.03, 7.1], [3.74, 8.78, 4.49], [8.39, 9.17, 10.58], [10.46, 7.81, 4.44], [8.23, 3.47, 10.07], [4.68, 0.94, 8.18], [0.7, 5.38, 1.09]]}}, "density": {"method": "The volume that VASP's r²SCAN+rVV10 gave after the learned potential's quench.", "known_error": "It was 4% from the measured density (root mean square) in 45 oxide glasses and dense films.", "g_per_cm3": 6.03}, "thermal_conductivity": {"method": "Calculated by the harmonic theory of Allen and Feldman, in r²SCAN+rVV10 without spin, by our plane-wave PAW DFT code. That relaxed the cell's atoms again at its volume, to 0.003 eV/Å, and found its force constants by perturbation theory, at 500 eV and Γ. They were interpolated to 4×4×4 wavevectors, with the long-ranged forces of the Born charges. A mode's diffusivity sums its couplings to the others by the heat flux, and we gave that sum's delta function a Gaussian's standard deviation of 1.1 meV, which is four spacings of the lower half of the modes. The modes have Bose–Einstein statistics, and the structure is frozen at every temperature. Anharmonicity, the long free paths of sound waves, any electrons' heat and a film's interfaces are left out.", "known_error": "It usually reads low, and it failed its check on films. For about 55 bulk oxide glasses at room temperature, it gave a median 0.8 of the measured value, and 0.65 to 1.1 for eight in ten. About a quarter of those were measured as diffusivities, which we multiplied by our own heat capacities. For 19 oxide and nitride films the median was 0.8 too, but that range was 0.5 to 1.6, and it predicted the changes between one laboratory's films no better than assuming none. In–Zn and In–Ga–Zn oxides read 0.45 to 0.75, and no oxide of Hf or Zr could be checked. Other temperatures are nearly unchecked, and the cold values can be much lower still, as Si₃N₄'s was at 100 K.", "at_300_k_w_per_m_k": 0.695, "along_x_y_and_z_at_300_k_w_per_m_k": [0.678, 0.715, 0.691], "by_temperature_w_per_m_k": {"100 K": 0.411, "150 K": 0.528, "200 K": 0.606, "250 K": 0.659, "300 K": 0.695, "400 K": 0.739, "500 K": 0.763, "600 K": 0.777}}, "dielectric_response": {"method": "Perturbation theory in r²SCAN+rVV10 by our DFT code, on a shifted 2×2×2 mesh, with the ions' part from the harmonic modes at Γ. One soft mode can dominate that part in a cell.", "known_error": "These weren't themselves checked against measurements. In 356 oxide cells both constants were a median 2% above those of a method in VASP, whose static constant erred by about 25% against measured oxides. That one was 1.6 to 1.8 times too high for five of nine films with much La or Zr, and only 0.4 to 0.6 of the four highest measured constants, those of Nb₂O₅, SrTa₂O₆, LaLuO₃ and a bismuth borate.", "electronic_dielectric_constant": 3.98, "static_dielectric_constant": 14.2, "mean_born_charges_e": {"Ge": 3.74, "In": 3.27, "O": -2.03, "Si": 3.23}}, "notes_on_the_results": {"remarks": ["1 of the 6 melts showed Bragg peaks at first, and ended amorphous only when cooled again, faster."]}, "run_times": ["r²SCAN+rVV10 relaxation, perturbation theory with a field and Allen–Feldman sums in our DFT code (102 atoms): 733 s on 16 vCPUs (AMD EPYC)."]}